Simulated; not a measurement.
{"formula": "BaAg2VSeS3", "space_group": "P1", "property": "band gap", "method": {"name": "HSE06, without phonons or spin–orbit coupling", "program": "dft", "known_error": "In our tests on 44 magnetic insulators of 3d metals, HSE06 missed the measured gap, mostly an edge of absorption, by 0.7 eV on average, and was usually too wide."}, "notes": ["HSE06 can open a false gap in a magnetic chalcogenide, pnictide or intermetallic compound of V, Cr, Fe, Co or Ni that is really a metal, or make a real gap far too wide: in one of our tests three times the measured one.", "Coordinates of k are in the reciprocal axes of the conventional cell.", "The remaining notes are on the crystal's structure and ground state.", "r²SCAN can give a metal moments that are too large, or that the real one lacks, and can choose the wrong order."], "caution": "The crystal's structure or ground state is in some doubt; see the notes after the results.", "values": {"band_gap_eV": 0.38, "gap_type": "direct", "valence_top_at": "zone-boundary point k = (0.5, 0.5, −0.5)", "conduction_bottom_at": "zone-boundary point k = (0.5, 0.5, −0.5)", "least_direct_gap_eV": 0.38}, "structure": {"cell": {"a": 6.303, "b": 6.368, "c": 6.4, "alpha": 116.87, "beta": 111.34, "gamma": 99.94}, "sites": [["Ag", "1a", 0, 0, 0], ["Ag", "1a", 0.3729, 0.386, 0.0416], ["Ba", "1a", 0.687, 0.2033, 0.5313], ["V", "1a", 0.2071, 0.7319, 0.5695], ["Se", "1a", 0.8538, 0.3651, 0.1653], ["S", "1a", 0.1704, 0.0598, 0.5462], ["S", "1a", 0.2264, 0.7235, 0.9189], ["S", "1a", 0.5385, 0.681, 0.5382]], "relaxed_in": "r²SCAN", "starting_structure": "a calculated one from the Open Quantum Materials Database"}, "ground_state": {"method": "r²SCAN", "program": "dft", "energy_above_hull_meV_per_atom": 60, "band_gap_eV": 0.0, "magnetic_order": "ferromagnetic", "kind_of_order_is_decided_in_this_method": false}, "notes_on_the_results": {"notes": ["Both edges belong to the majority spin.", "The remaining notes are on the crystal's structure and ground state.", "The magnetic order is undecided, since the lowest states are too close to rank with confidence.", "The ground state's bands, in r²SCAN, touch or overlap only slightly, and that functional can close a real gap."]}, "run_times": {"this_property": ["HSE06 single point with band energies, 3 runs (8 atoms, 100 k-points, spin-polarised): from 87 s (bands at 12 k-points) to 2.0 min (bands at 7 k-points) on 16 vCPUs (AMD EPYC), summing to 4.9 min.", "PBEsol+U single point, 2 runs (8 atoms, 3×3×3 k-mesh, spin-polarised): 10 to 11 s each on 4 vCPUs (AMD EPYC).", "PBEsol+U search for the lowest filling of the orbitals (8 atoms, 3×3×3 k-mesh, spin-polarised, light settings): 52 s on 4 vCPUs (AMD EPYC).", "Together these used 84 vCPU-minutes."]}}